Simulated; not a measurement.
{"formula": "Ag8SiS6", "space_group": "Pna2_1", "property": "a calculation that gave no result", "of": "relaxed structure and ground state", "method": {"name": "HSE06", "program": "VASP 6.6.1", "in_general": "The crystal is relaxed with density functional theory in VASP, a plane-wave PAW code, using HSE06, a hybrid functional with a quarter of exact exchange at short range, with spin. DFT starts from a learned potential's guess (PET-MAD or PET-OMat) where that lies near the starting structure, and from the starting structure too where the guess goes far. A few collinear magnetic orders are tried wherever a moment survives, and the relaxation keeps the starting symmetry unless such an order lowers it. All this is at 0 K, for perfectly ordered crystals, without zero-point energy, spin–orbit coupling, a Hubbard U or long-range dispersion forces. VASP gives the energies, forces and stresses, and our own optimiser moves the atoms and the cell, with the stress corrected for the finite cutoff."}, "notes": ["Its times may leave out other runs that it had begun."], "structure": {"relaxed_in": null, "starting_structure": "a measured one from the Crystallography Open Database", "before_relaxation": {"space_group": "Pna2_1", "cell": {"a": 15.024, "b": 7.428, "c": 10.533}, "sites": [["Ag", "4a", 0.0158, 0.0078, 0], ["Ag", "4a", 0.0637, 0.2269, 0.2363], ["Ag", "4a", 0.0714, 0.5629, 0.9174], ["Ag", "4a", 0.0784, 0.5937, 0.5898], ["Ag", "4a", 0.1269, 0.2193, 0.7771], ["Ag", "4a", 0.2237, 0.9933, 0.9751], ["Ag", "4a", 0.2279, 0.8862, 0.5801], ["Ag", "4a", 0.2399, 0.6138, 0.7905], ["Si", "4a", 0.1235, 0.7294, 0.2498], ["S", "4a", 0.01, 0.7291, 0.1302], ["S", "4a", 0.114, 0.811, 0.7609], ["S", "4a", 0.1222, 0.4943, 0.3654], ["S", "4a", 0.1227, 0.2663, 0.0009], ["S", "4a", 0.1277, 0.9569, 0.3667], ["S", "4a", 0.2358, 0.7335, 0.1281]]}}, "notes_on_the_results": {"notes": ["The cell is over our size limit for HSE06 in VASP, which counts its volume, electrons and k-points."]}, "run_times": {"this_calculation": ["The learned potential PET-MAD, first guess at the structure, which DFT may not use (60 atoms): 17 s on 4 vCPUs (Intel Xeon).", "VASP, r²SCAN single point, 3 runs (60 atoms): from 22 min (4 k-points, spin-polarised, light settings) to 41 min (16 k-points) on 16 vCPUs, summing to 89 min.", "The learned potential PET-OMat, finite-difference Hessian to precondition DFT's relaxation, 2 runs (60 atoms): 28 to 32 s each on 4 vCPUs (AMD EPYC).", "VASP, r²SCAN relaxation, 2 runs (60 atoms, 4 k-points): 54 min (4 steps) and 2.1 h (9 steps) on 16 vCPUs.", "Together these used 72 vCPU-hours."]}}